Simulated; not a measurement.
{"formula": "Fe8Al4C", "space_group": "Pmm2", "property": "relaxed structure and formation energy", "method": {"name": "r²SCAN", "program": "dft", "known_error": "On magnetic metals in our tests, it missed measured formation enthalpies by 0.08 eV per atom and volumes by 2% on average. Its competing phases and elements may have used any of our builds. Put on one zero, their energies agreed within 0.13 meV per atom in nine of ten, but about one magnetic run in fifty ended in another state."}, "notes": ["A learned potential took the relaxation's first steps, and DFT finished it. No distortion of lower symmetry was looked for, except any that an order of spins or orbitals brings, so the crystal may be unstable against one.", "The hull is built from a list of measured and predicted phases of these elements, in the same method. Most of those were relaxed by a learned potential and then loosely by DFT, which in a few left the potential's cell as it was.", "In our tests the cohesive energies of 22 transition metals missed by 0.4 eV per atom on average, and a compound carries its elements' errors in proportion.", "The states at the Fermi level are averaged over about 0.1 eV.", "A label such as Fe1 counts that element's sites, in the structure's order.", "Our list of phases has no other structure of this formula, so none was compared.", "r²SCAN puts the magnetic metals Cr, Fe and Co too low in energy beside many of their compounds, so one that has been made can seem unstable, most of all where that element is among its competing phases. In our tests, the formation energies of CoSb, Co₂P, Zr₂Co, HfCo₂, FeGe, FeSi and Cr₃Si lay about 0.1 to 0.2 eV per atom above measured ones, but those of Pt's alloys with Cr or Fe (CrPt₃, FePt, FePt₃ and Fe₃Pt) lay about as far below.", "r²SCAN can give a metal moments that are too large, or that the real one lacks, and can choose the wrong order."], "values": {"formation_energy_eV_per_atom": -0.083, "energy_above_hull_meV_per_atom": 127, "cohesive_energy_eV_per_atom": 4.64, "band_gap_eV": 0.0, "states_at_fermi_level_per_eV_per_atom": 0.51, "unenhanced_sommerfeld_coefficient_mJ_per_K2_per_mol_of_atoms": 1.2, "density_g_per_cm3": 6.03, "volume_Å3_per_atom": 12.0, "magnetic_order": "antiferromagnetic", "kind_of_order_is_decided_in_this_method": true, "net_moment_μB_per_formula_unit": 0.0, "dimensions_of_bonding": 3, "is_polar": true, "nearest_neighbours_Å": {"Fe–C": 1.85, "Al–C": 2.03, "Fe–Al": 2.47, "Fe–Fe": 2.52}, "neighbours": {"Fe1": "1 C at 1.85 Å, 6 Fe (2 at 2.52, 2 at 2.83 and 2 at 2.84 Å) and 6 Al (2 at 2.54 and 4 at 2.73 Å)", "Fe2 and Fe7": "4 Al at 2.47 to 2.54 Å and 8 Fe at 2.54 to 2.72 Å [cuboctahedron]", "Fe3": "6 Fe (2 at 2.52, 2 at 2.54 and 2 at 2.56 Å) and 6 Al (2 at 2.66 and 4 at 2.72 Å) [cuboctahedron]", "Fe4 and Fe6": "2 C at 1.93 to 1.95 Å (165 to 168° apart), 8 Fe at 2.59 to 2.84 Å and 4 Al at 2.62 to 2.69 Å", "Fe5": "6 Fe (2 at 2.54, 2 at 2.56 and 2 at 2.61 Å) and 6 Al (2 at 2.55 and 4 at 2.73 Å) [cuboctahedron]", "Fe8": "6 Fe (2 at 2.59, 2 at 2.60 and 2 at 2.61 Å) and 6 Al (2 at 2.65 and 4 at 2.72 Å) [cuboctahedron]", "Al1": "1 C at 2.03 Å, 10 Fe at 2.55 to 2.72 Å and 2 Al at 2.62 Å", "Al2 and Al3": "10 Fe at 2.47 to 2.73 Å and 2 Al at 2.62 to 2.72 Å [cuboctahedron]", "Al4": "10 Fe at 2.64 to 2.73 Å and 2 Al at 2.72 Å [cuboctahedron]", "C": "5 Fe (1 at 1.85, 2 at 1.93 and 2 at 1.95 Å) and 1 Al at 2.03 Å [CFe₅Al octahedron, angles 83 to 97°]"}, "lowest_mixture_of_other_formulas": [{"formula": "Fe2Al", "space_group": "P-3m1", "share_of_atoms": 0.923, "formation_energy_eV_per_atom": -0.227, "structure_is_from": "Alexandria"}, {"formula": "C", "share_of_atoms": 0.077}], "energy_above_that_mixture_meV_per_atom": 127}, "structure": {"cell": {"a": 3.831, "b": 3.873, "c": 10.517}, "sites": [["Fe", "1a", 0, 0, 0], ["Fe", "1a", 0, 0, 0.3092], ["Fe", "1b", 0, 0.5, 0.1536], ["Fe", "1b", 0, 0.5, 0.8043], ["Fe", "1c", 0.5, 0, 0.4705], ["Fe", "1c", 0.5, 0, 0.8005], ["Fe", "1d", 0.5, 0.5, 0.3148], ["Fe", "1d", 0.5, 0.5, 0.6368], ["Al", "1a", 0, 0, 0.6308], ["Al", "1b", 0, 0.5, 0.4634], ["Al", "1c", 0.5, 0, 0.1585], ["Al", "1d", 0.5, 0.5, 0.9775], ["C", "1a", 0, 0, 0.8237]], "relaxed_in": "r²SCAN", "before_relaxation": {"source": "a calculated one from the Alexandria database", "space_group": "Pmm2", "cell": {"a": 3.735, "b": 3.781, "c": 10.716}, "sites": [["Fe", "1a", 0, 0, 0], ["Fe", "1a", 0, 0, 0.3094], ["Fe", "1b", 0, 0.5, 0.1511], ["Fe", "1b", 0, 0.5, 0.8127], ["Fe", "1c", 0.5, 0, 0.4696], ["Fe", "1c", 0.5, 0, 0.8098], ["Fe", "1d", 0.5, 0.5, 0.3105], ["Fe", "1d", 0.5, 0.5, 0.6342], ["Al", "1a", 0, 0, 0.6392], ["Al", "1b", 0, 0.5, 0.4639], ["Al", "1c", 0.5, 0, 0.1548], ["Al", "1d", 0.5, 0.5, 0.9717], ["C", "1a", 0, 0, 0.8285]]}}, "notes_on_the_results": {"notes": ["The formation energy is relative to ferromagnetic bcc Fe, fcc Al and graphite."]}, "run_times": {"relaxation_and_ground_state": ["The learned potential PET-OMat, first guess at the structure, which DFT may not use (13 atoms): 12 s on 4 vCPUs (AMD EPYC).", "r²SCAN single point, 32 runs (13 atoms): from 13 s (200 k-points, light settings) to 94 s (200 k-points, spin-polarised, light settings) on 4 vCPUs, summing to 22 min.", "r²SCAN single point, 25 runs (spin-polarised): from 11 s (26 atoms, 100 k-points, light settings) to 44 s (26 atoms, 308 k-points) on 16 vCPUs (AMD EPYC), summing to 7.8 min.", "r²SCAN relaxation, 6 runs (spin-polarised): from 21 s (13 atoms, 270 k-points, 3 steps) to 89 s (26 atoms, 128 k-points, 7 steps) on 16 vCPUs (AMD EPYC), summing to 4.6 min.", "r²SCAN single point, 2 runs (13 atoms, 196 k-points, spin-polarised, light settings): 2.3 min each on 4 vCPUs (AMD EPYC).", "r²SCAN single point with band energies (26 atoms, 308 k-points, bands at 168 k-points, spin-polarised): 1.7 min on 16 vCPUs (AMD EPYC).", "Together these used 5.6 vCPU-hours."]}}